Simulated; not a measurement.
{"formula": "USi2", "space_group": "I4_1/amd", "property": "relaxed structure and ground state", "method": {"name": "vdW-DF-cx", "program": "VASP 6.6.1", "in_general": "The crystal is relaxed with density functional theory in VASP, a plane-wave PAW code, using vdW-DF-cx, a nonlocal van der Waals functional, with spin. DFT starts from a learned potential's guess (PET-MAD or PET-OMat) where that lies near the starting structure, and from the starting structure too where the guess goes far. A few collinear magnetic orders are tried wherever a moment survives, and the relaxation keeps the starting symmetry unless such an order lowers it. All this is at 0 K, for perfectly ordered crystals, without zero-point energy, spin–orbit coupling or a Hubbard U. VASP gives the energies, forces and stresses, and our own optimiser moves the atoms and the cell, with the stress corrected for the finite cutoff.", "caveats": ["The moments on uranium are the spins alone, without the orbital moment, which opposes the spin and is usually as large or larger. The real moments on uranium, and their order, may be quite different, and in many such metals they vanish.", "Spin–orbit coupling, which is left out, splits the 5f bands of uranium, and DFT can miss strong correlation in them, so the real states at the Fermi level may be quite different.", "A partly filled f shell can have several states, which VASP didn't search, so this one may not be the lowest. We haven't tested this functional against measurements on such crystals.", "Real samples usually lack some of their Si. This is the ideal structure, with none missing."]}, "notes": ["The moments on uranium are the spins alone, without the orbital moment, which opposes the spin and is usually as large or larger. The real moments on uranium, and their order, may be quite different, and in many such metals they vanish.", "Uranium has no stable isotope, so this crystal is radioactive.", "A partly filled f shell can have several states, which VASP didn't search, so this one may not be the lowest. We haven't tested this functional against measurements on such crystals."], "caution": "Some of these results are doubtful; see the notes after them.", "structure": {"origin_choice": 2, "cell": {"a": 3.876, "c": 14.118}, "sites": [["U", "4a", 0, 0.75, 0.125], ["Si", "8e", 0, 0.25, 0.2932]], "relaxed_in": "vdW-DF-cx", "starting_structure": "a calculated one from the Materials Project", "before_relaxation": {"space_group": "I4_1/amd", "origin_choice": 2, "cell": {"a": 3.86, "c": 14.062}, "sites": [["U", "4a", 0, 0.75, 0.125], ["Si", "8e", 0, 0.25, 0.2934]]}}, "values": {"volume_Å3_per_atom": 17.68, "density_g_per_cm3": 9.21, "formation_energy_eV_per_atom": -0.318, "band_gap_eV": 0.0, "magnetic_order": "antiferromagnetic", "net_spin_moment_μB_per_formula_unit": 0.0, "largest_atomic_spin_moment_μB": 1.58}, "notes_on_the_results": {"notes": ["Relaxed USi₂: space group I4_1/amd, 6 atoms in the primitive cell, 17.68 Å³ per atom, 9.21 g/cm³", "Neighbours: U has 12 Si (8 at 2.97 and 4 at 3.07 Å). Si has 3 Si (2 at 2.29 and 1 at 2.31 Å) and 6 U (4 at 2.97 and 2 at 3.07 Å). The shortest U–U distance is 3.88 Å.", "Formation energy: −0.318 eV per atom, from α-U (space group Cmcm) and Si (space group Fd-3m).", "Magnetism: antiferromagnetic, with no net moment. Spins are parallel out to 3.88 Å, and opposed in all of the U–U pairs at 4.03 Å and in none at 5.48 Å. The spins form alternating (001) layers, 3.5 Å apart. The moments within atomic spheres, whose radii are about 0.4 of each atom's shortest bond and so grow with it, are U ±1.58 μB.", "This is the lowest state found from eight collinear starts. On the structure relaxed from parallel spins, rougher runs with fewer k-points give the states these energies in meV per U, by the share of U–U pairs that are opposed: this order (none at 3.87 Å and all at 4.01 Å), −71; all at 3.87 Å and half at 4.01 Å, −57; half at 3.87 Å and 3/4 at 4.01 Å, −45; none at 3.87 Å and half at 4.01 Å, −22; parallel (0.9 μB on U), 0. With each relaxed and with the full k-points, this state lies 74 meV per U below parallel spins. The list leaves out further states, from −18.1 up.", "The fillings of the 5f orbitals in these states weren't compared, so some of the difference between them may not be a coupling of the spins. A test from parallel spins can end in the filling that they have here, and so can't rule that out.", "Band gap (vdW-DF-cx): none, so it is a metal. The density of states at the Fermi level, averaged over about 0.1 eV, is 1.18 per eV per atom. Spin–orbit coupling, which is left out, splits the 5f bands of uranium, and DFT can miss strong correlation in them, so the real states at the Fermi level may be quite different."]}, "run_times": {"this_calculation": ["VASP, vdW-DF-cx single point, 14 runs: from 18 s (6 atoms, 243 k-points, light settings) to 2.8 min (12 atoms, 144 k-points, spin-polarised, light settings) on 16 vCPUs, summing to 19 min.", "The learned potential PET-OMat, finite-difference Hessian to precondition DFT's relaxation, 7 runs (6 atoms): 8 to 14 s each on 4 vCPUs (AMD EPYC), summing to 74 s.", "VASP, vdW-DF-cx relaxation, 7 runs (6 atoms, spin-polarised): from 2.1 min (243 k-points, 3 steps) to 6.7 min (400 k-points, 8 steps) on 16 vCPUs, summing to 27 min.", "VASP, vdW-DF-cx single point with band energies (6 atoms, 400 k-points, bands at 127 k-points, spin-polarised): 78 s on 16 vCPUs (Intel Xeon).", "Together these used 13 vCPU-hours."]}}